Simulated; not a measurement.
{"formula": "Ba8Au3In2", "space_group": "Cmmm", "property": "orbital make-up of the electronic states", "method": {"name": "r²SCAN, with Löwdin's projections of the states", "program": "our DFT code", "known_error": "In our tests on 61 crystals, our DFT code and VASP agreed within 0.05 eV on a centre and 1 point on a share nine times in ten, but another choice of orbitals often changes a share by 10 to 60% of itself, and typically moves a centre by 0.1 eV, or by 0.3 for an early metal's d and 0.7 for a metal's p."}, "notes": ["Our DFT code projects the states on free atoms' orbitals, made orthogonal by Löwdin's method, and our own script averages over energy, so counts and shares are approximate.", "A shell's centre is the mean energy of the middle 80% of its filled states, over all its element's atoms, and its marks are the means around their 10% and 90% points. Its count includes its share of the bonds, so a formally empty shell has one too.", "Energies are from the Fermi level, and states are counted down to −12 eV, or −17 for Ba 5p, In 5s and In 5p. A shell may have gaps between its marks, so its centre is a mean and needn't be a level. Weight in a distant band can pull a mark far out, and the centre too.", "Densities of states are of both spins, and are converged to about 5%, except beside narrow peaks and in dips. Those at the Fermi level are averaged over about 0.1 eV, so beside a steep edge they take in its tail.", "The rest of the states lies in shells that aren't named, such as most elements' outer s, or in no orbital, as between the atoms. Most metals' empty p shells aren't projected on, so their neighbours' counts and shares take in part of that weight.", "The empty d shell of Ba is projected on for the shares, and not for the counts.", "The d shell of Ba is wide enough to take in part of the neighbours' states, so its weight at the Fermi level can be too high.", "These states are calculated without spin–orbit coupling, which would split Au 5d, Ba 5p and In 5p."], "values": {"filled_shells": {"Ba 5p": {"electrons_per_atom": 6.0, "centre_eV": -14.48, "lower_mark_eV": -14.8, "upper_mark_eV": -14.1}, "Au 5d": {"electrons_per_atom": 9.9, "centre_eV": -4.58, "lower_mark_eV": -4.7, "upper_mark_eV": -4.3}, "In 5s": {"electrons_per_atom": 1.7, "centre_eV": -4.97, "lower_mark_eV": -5.3, "upper_mark_eV": -3.7}, "In 5p": {"electrons_per_atom": 3.4, "centre_eV": -0.74, "lower_mark_eV": -3.2, "upper_mark_eV": -0.2}}, "states_at_the_fermi_level_per_eV_per_atom": 0.98, "mean_states_per_eV_per_atom_in_ranges_from_the_fermi_level": {"−1.5 to 0 eV": 0.76, "−0.3 to 0 eV": 0.79, "0 to 0.3 eV": 0.99, "0 to 1.5 eV": 1.04}, "shares_at_the_fermi_level_percent": {"Ba 5d": 59, "In 5p": 16, "Au 5d": 1, "the rest": 24}, "states_at_the_fermi_level_per_eV_per_atom_of_its_element": {"Ba 5d": 0.95, "Au 5d": 0.036, "In 5s": 0.02, "In 5p": 1.01}}, "structure": {"cell": {"a": 11.596, "b": 16.475, "c": 5.789}, "sites": [["Ba", "4i", 0, 0.123, 0], ["Ba", "4i", 0, 0.383, 0], ["Ba", "8q", 0.2425, 0.3801, 0.5], ["Au", "2c", 0.5, 0, 0.5], ["Au", "4g", 0.243, 0, 0], ["In", "4j", 0, 0.2451, 0.5]], "relaxed_in": "r²SCAN", "starting_structure": "a calculated one from the Alexandria database"}, "ground_state": {"method": "r²SCAN", "program": "our DFT code", "energy_above_hull_meV_per_atom": 61, "magnetic_order": "none"}, "notes_on_the_results": {"notes": ["Within 1.5 eV of the Fermi level the density of states, per eV and atom and averaged over about 0.1 eV, is highest (1.33) at +1.15 eV. Within 1.5 eV of the Fermi level it is lowest (0.17) at the lower end of that range."]}, "run_times": {"this_property": ["Our DFT code, r²SCAN single point with density of states, 2 runs (13 atoms, 96 k-points, 588-point k-mesh for the density of states): 47 to 63 s each on 16 vCPUs (AMD EPYC).", "Of these, the runs added for the analysis of the shells (methods run: r²SCAN) used 13 vCPU-minutes.", "Of these, the runs added for the analysis of the Fermi level (methods run: r²SCAN) used 17 vCPU-minutes.", "A calculation may also rest on runs that weren't added for it."]}}